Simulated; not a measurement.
{"formula": "Y8PtS3", "space_group": "P6_3mc", "property": "Bader charges", "method": {"name": "r²SCAN+rVV10, with Bader's analysis of the density", "program": "our DFT code", "known_error": "In our tests on over 100 crystals, our DFT code's and VASP's mean charges of an element differed by 0.01 e in the median, and by about 0.3 e at most, in perchlorates, where our DFT code's match a calculation with all the electrons."}, "notes": ["Sites are numbered by element in the order of the structure's list, and are given only where an element's atoms differ by 0.05 e or more.", "A Bader charge is not an oxidation state: in a salt it's usually smaller, and in an alloy it also counts how the atoms share the space.", "Our own script averages the atoms' charges, and gives any maximum of the density on a bond between two like atoms of a non-metal or metalloid to those atoms.", "The values leave out spin–orbit coupling."], "caution": "Some of these results are doubtful; see the notes after them.", "values": {"mean_charges_e": null}, "structure": {"cell": {"a": 7.672, "c": 12.702}, "sites": [["Y", "2a", 0, 0, 0], ["Y", "2b", "1/3", "2/3", 0.239], ["Y", "6c", 0.1589, 0.8411, 0.7453], ["Y", "6c", 0.4976, 0.5024, 0.0022], ["Pt", "2b", "1/3", "2/3", 0.6307], ["S", "6c", 0.1697, 0.8303, 0.3734]], "relaxed_in": "r²SCAN+rVV10", "starting_structure": "a calculated one from the Alexandria database"}, "ground_state": {"method": "r²SCAN+rVV10", "program": "our DFT code", "energy_above_hull_meV_per_atom": 99, "magnetic_order": "ferrimagnetic", "kind_of_order_is_decided_in_this_method": false}, "notes_on_the_results": {"notes": ["A run for this analysis departs from the ground state's: a moment differs by 0.65 μB. So one of the two isn't converged, or they are in different states. For that reason its figures, which follow, don't count as the crystal's values.", "Bader charges, in e, as each element's mean: Y +1.13, Pt −3.27 and S −1.81.", "The density has maxima away from the nuclei, whose 0.38 electrons per formula unit belong to no atom.", "Where an element's atoms differ, their charges by site are: Y1 +1.14, Y2 +0.76, Y3 +1.32 and Y4 +1.07.", "The atoms' regions have mean volumes, in Å³, of: Y 23.9, Pt 44.7 and S 27.8.", "The remaining notes are on the crystal's structure and ground state.", "The magnetic order is undecided, since the lowest states are too close to rank with confidence. DFT often gives a metal weak moments that the real one lacks, so this one's may not be real."]}, "run_times": {"this_property": ["Our DFT code, r²SCAN+rVV10 single point with Bader charges (24 atoms, 196 k-points, spin-polarised): 24 min on 16 vCPUs (Intel Xeon)."]}}